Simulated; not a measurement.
{"formula": "In2O3", "space_group": "Pbcn", "property": "Seebeck coefficient against doping and temperature", "of": {"carriers": "holes"}, "method": {"name": "Boltzmann equation at a constant relaxation time, on HSE06's bands with spin–orbit coupling, as our own script fitted them to its levels and r²SCAN's", "program": "The DFT code and BoltzTraP2 26.3.1"}, "notes": ["BoltzTraP2 interpolated the bands from 180 k-points that symmetry leaves distinct, and misses further points near the edges by about 4 meV.", "Each mass is that of one parabolic band with as many holes and the same conductivity or Seebeck coefficient.", "The values without an axis are for grains of all orientations side by side.", "While one sign of carrier conducts, the coefficient depends on how the relaxation time changes with energy, and not on its length. The second set of values has scattering in proportion to the density of states, which in doped crystals missed measurements by more, nearly always falling short, and sometimes had the wrong sign.", "Doping only moves the Fermi level in the static crystal's bands, which is crude at 10²¹ per cm³. Phonon drag and polarons are left out, and whether the crystal can be so doped or so heated isn't calculated.", "The remaining notes are on the crystal's structure and ground state.", "The gap of an oxide of Zn, Cd, In or tetravalent Sn in r²SCAN is often half the real one."], "caution": "Some of these results are doubtful; see the notes after them.", "values": {"net_doping_per_cm3": [1e+18, 1e+19, 1e+20, 1e+21], "seebeck_coefficient_microvolt_per_K": {"300 K": [811, 613, 416, 230], "600 K": [889, 691, 493, 295], "900 K": [924, 725, 527, 329]}, "seebeck_coefficient_with_scattering_by_density_of_states_microvolt_per_K": {"300 K": [694, 496, 300, 128], "600 K": [834, 636, 439, 249], "900 K": [902, 704, 506, 311]}, "seebeck_coefficient_by_axis_microvolt_per_K": {"a": {"300 K": [780, 582, 386, 203], "600 K": [875, 677, 479, 284], "900 K": [919, 720, 522, 325]}, "b": {"300 K": [808, 610, 413, 227], "600 K": [882, 683, 485, 288], "900 K": [911, 713, 514, 316]}, "c": {"300 K": [851, 652, 455, 259], "600 K": [905, 707, 508, 310], "900 K": [935, 736, 538, 340]}}, "conductivity_over_relaxation_time_1e18_per_ohm_m_s": {"300 K": [0.0058, 0.058, 0.57, 5.2], "600 K": [0.0037, 0.037, 0.37, 3.6], "900 K": [0.003, 0.03, 0.3, 3.0]}, "conductivity_over_relaxation_time_by_axis_1e18_per_ohm_m_s": {"a": {"300 K": [0.007, 0.07, 0.68, 5.8], "600 K": [0.0038, 0.038, 0.37, 3.6], "900 K": [0.0029, 0.029, 0.29, 2.8]}, "b": {"300 K": [0.0047, 0.047, 0.46, 4.2], "600 K": [0.0029, 0.029, 0.29, 2.8], "900 K": [0.0022, 0.022, 0.22, 2.2]}, "c": {"300 K": [0.0058, 0.058, 0.58, 5.7], "600 K": [0.0045, 0.045, 0.45, 4.5], "900 K": [0.0039, 0.039, 0.39, 3.9]}}, "fermi_level_below_the_valence_band_top_eV": {"300 K": [-0.17, -0.11, -0.05, 0.01], "600 K": [-0.42, -0.3, -0.18, -0.06], "900 K": [-0.68, -0.5, -0.32, -0.14]}, "conductivity_mass_in_electron_masses": {"300 K": [4.8, 4.9, 4.9, 5.4], "600 K": [7.5, 7.5, 7.6, 7.8], "900 K": [9.3, 9.3, 9.4, 9.5]}, "seebeck_mass_in_electron_masses": {"300 K": [12, 12, 12, 12], "600 K": [11, 11, 11, 11], "900 K": [9.3, 9.3, 9.3, 9.2]}, "highest_power_factor_over_relaxation_time_1e10_W_per_m_K2_s": {"300 K": 28, "600 K": 31, "900 K": 32}, "doping_at_that_power_factor_per_cm3": {"300 K": 1e+21, "600 K": 1e+21, "900 K": 1e+21}, "seebeck_coefficient_at_that_power_factor_microvolt_per_K": {"300 K": 230, "600 K": 295, "900 K": 329}, "gap_of_these_bands_eV": 2.48}, "structure": {"cell": {"a": 7.974, "b": 5.516, "c": 5.611}, "sites": [["In", "8d", 0.1146, 0.2475, 0.0288], ["O", "4c", 0, 0.9573, 0.25], ["O", "8d", 0.1508, 0.3903, 0.3955]], "relaxed_in": "r²SCAN", "starting_structure": "a calculated one from the Materials Project"}, "ground_state": {"method": "r²SCAN", "program": "dft", "energy_above_hull_meV_per_atom": 39, "magnetic_order": "none"}, "notes_on_the_results": {"notes": ["The bands are r²SCAN's, corrected by a fit to HSE06's own levels at 38 k-points. Near the edges the fit misses a point that is left out of it by about 6 meV, on average.", "The bands have a gap of 2.48 eV, against a gap of 1.58 eV in r²SCAN with spin–orbit coupling.", "Within 0.3 eV of their top, the valence bands have maxima at Γ (one valley), at a point near k = (0, 0, 0.38) (2 valleys), at the zone-boundary point k = (0, 0, 0.5) (one valley, 0.03 eV lower), at Γ (one valley, 0.04 eV lower) and further off at other points. Here k is in the reciprocal axes of the conventional cell. Valleys with a barrier of under 15 meV between them count as one.", "The highest power factor is sought among the dopings of 10¹⁷ to 10²¹ per cm³ that give the coefficient the carriers' own sign, and leave the Fermi level within 0.5 eV of the gap. At 300, 600 and 900 K it is still rising at one of those limits.", "The remaining notes are on the crystal's structure and ground state.", "The crystal lies 39 meV per atom above another structure of this formula, a measured one (COD 2310009) in space group Ia-3."], "on_the_method": {"known_error": "In our only tests with gaps over 1 eV in r²SCAN, on three oxides and TiCoSb, whose gaps reach 2.2 eV, it fell short of all 14 measured coefficients, typically by a third."}}, "run_times": {"this_property": ["r²SCAN+SOC single point with band energies, 8 runs (20 atoms, 36 k-points): from 8 s (bands at 4 k-points) to 25 s (bands at 49 k-points) on 16 vCPUs (AMD EPYC), summing to 2.2 min.", "Gaussian-process model of a hybrid's correction to the bands, 3 runs: 1 to 2 s each on 4 vCPUs (Intel Xeon), summing to 5 s.", "HSE06+SOC single point with band energies, 4 runs (20 atoms, 3×3×3 k-mesh, light settings): from 83 s (bands at 6 k-points) to 1.7 min (bands at 9 k-points) on 32 vCPUs (AMD EPYC), summing to 6.0 min.", "BoltzTraP2, band interpolation and Boltzmann transport (20 atoms, 16 bands, 180 irreducible k-points): 11 s on 4 vCPUs (Intel Xeon).", "BoltzTraP2, band interpolation and search for valleys (20 atoms, 16 bands, 180 irreducible k-points): 8 s on 4 vCPUs (Intel Xeon).", "Together these used 3.8 vCPU-hours."]}}